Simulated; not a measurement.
{"formula": "YNi2Cu", "space_group": "R-3m", "property": "relaxed structure and formation energy", "method": {"name": "r²SCAN", "program": "dft", "known_error": "On alloys and other crystals with few anions or none in our tests, it missed measured formation enthalpies by 0.05 eV per atom and volumes by 1.5% on average. Its competing phases and elements may have used any of our builds. Put on one zero, their energies agreed within 0.13 meV per atom in nine of ten, but about one magnetic run in fifty ended in another state."}, "notes": ["A learned potential took the relaxation's first steps, and DFT finished it. No distortion of lower symmetry was looked for, except any that an order of spins or orbitals brings, so the crystal may be unstable against one.", "The hull is built from a list of measured and predicted phases of these elements, in the same method. Most of those were relaxed by a learned potential and then loosely by DFT, which in a few left the potential's cell as it was.", "In our tests the cohesive energies of 22 transition metals missed by 0.4 eV per atom on average, and a compound carries its elements' errors in proportion.", "The states at the Fermi level are averaged over about 0.1 eV.", "A label such as Y1 counts that element's sites, in the structure's order.", "The formation energy is relative to hcp Y (ferromagnetic in r²SCAN, unlike the real metal; the moments lower that metal by about 40 meV per Y atom), ferromagnetic fcc Ni and fcc Cu.", "Our list of phases has no other structure of this formula, so none was compared."], "structure": {"cell": {"a": 5.004, "c": 24.055}, "sites": [["Y", "3a", 0, 0, 0], ["Y", "6c", 0, 0, 0.1378], ["Ni", "18h", 0.1654, 0.8346, 0.2509], ["Cu", "3b", 0, 0, 0.5], ["Cu", "6c", 0, 0, 0.3335]], "relaxed_in": "r²SCAN", "before_relaxation": {"source": "a calculated one from the Alexandria database", "space_group": "R-3m", "cell": {"a": 5.048, "c": 24.366}, "sites": [["Y", "3a", 0, 0, 0], ["Y", "6c", 0, 0, 0.1377], ["Ni", "18h", 0.1652, 0.8348, 0.2506], ["Cu", "3b", 0, 0, 0.5], ["Cu", "6c", 0, 0, 0.3335]]}}, "values": {"formation_energy_eV_per_atom": -0.316, "energy_above_hull_meV_per_atom": 4, "cohesive_energy_eV_per_atom": 4.65, "band_gap_eV": 0.0, "states_at_fermi_level_per_eV_per_atom": 0.51, "unenhanced_sommerfeld_coefficient_mJ_per_K2_per_mol_of_atoms": 1.19, "density_g_per_cm3": 7.73, "volume_Å3_per_atom": 14.49, "magnetic_order": "none", "dimensions_of_bonding": 3, "is_polar": false, "nearest_neighbours_Å": {"Ni–Cu": 2.45, "Y–Ni": 2.83, "Y–Cu": 2.89}, "neighbours": {"Y1": "6 Cu at 2.89 Å, 12 Ni at 3.19 Å and 2 Y at 3.32 Å", "Y2": "9 Ni (6 at 2.83 and 3 at 3.07 Å), 3 Cu at 2.97 Å and 4 Y (3 at 3.20 and 1 at 3.32 Å)", "Ni": "3 Cu (1 at 2.45, 1 at 2.46 and 1 at 2.50 Å), 4 Ni (2 at 2.48 and 2 at 2.52 Å) and 5 Y (2 at 2.83, 1 at 3.07 and 2 at 3.19 Å) [icosahedron]", "Cu1": "6 Ni at 2.50 Å and 6 Y at 2.97 Å [icosahedron]", "Cu2": "6 Ni (3 at 2.45 and 3 at 2.46 Å), 3 Y at 2.89 Å and 3 Cu at 2.89 Å"}, "lowest_mixture_of_other_formulas": [{"formula": "Y3Ni7Cu2", "space_group": "R-3m", "share_of_atoms": 0.857, "formation_energy_eV_per_atom": -0.337, "structure_is_from": "Alexandria"}, {"formula": "YCu2", "space_group": "Imma", "share_of_atoms": 0.071, "formation_energy_eV_per_atom": -0.244, "structure_is_from": "the Materials Project"}, {"formula": "YCu5", "space_group": "P6/mmm", "share_of_atoms": 0.071, "formation_energy_eV_per_atom": -0.194, "structure_is_from": "the Materials Project"}], "energy_above_that_mixture_meV_per_atom": 4}, "notes_on_the_results": {"notes": ["The relaxed crystal is itself among the listed phases, one from Alexandria.", "No lower state came from starting with parallel spins."]}, "run_times": {"relaxation_and_ground_state": ["The learned potential PET-OMat, first guess at the structure, which DFT may not use (12 atoms): 9 s on 4 vCPUs (AMD EPYC).", "r²SCAN single point, 5 runs (12 atoms): from 13 s (64 k-points, spin-polarised) to 28 s (500 k-points) on 4 vCPUs (Intel Xeon), summing to 1.8 min.", "r²SCAN relaxation (12 atoms, 256 k-points, 4 steps): 5 s on 16 vCPUs (AMD EPYC).", "r²SCAN single point with band energies (12 atoms, 256 k-points, bands at 150 k-points): 11 s on 16 vCPUs (Intel Xeon).", "Together these used 12 vCPU-minutes."]}}